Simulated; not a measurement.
{"formula": "ZrV2", "space_group": "Fd-3m", "property": "relaxed structure and ground state", "method": {"name": "r²SCAN+D4", "program": "dft", "in_general": "The crystal is relaxed with density functional theory in a plane-wave PAW code, using r²SCAN+D4, with spin. That is r²SCAN, a meta-GGA functional, with the D4 correction for dispersion forces. DFT starts from a learned potential's guess (PET-MAD or PET-OMat) where that lies near the starting structure, and from the starting structure too where the guess goes far. A few collinear magnetic orders are tried wherever a moment survives, and the relaxation keeps the starting symmetry unless such an order lowers it. All this is at 0 K, for perfectly ordered crystals, without zero-point energy, spin–orbit coupling or a Hubbard U. D4 adds an attraction between pairs of atoms, whose strength goes by their elements, their numbers of neighbours and their estimated charges, and a term for triples. For many elements the pairs' strength can change abruptly with the number of neighbours, which put steps of up to 40 meV per atom in the energies of their measured crystals as we scaled the cells. Such steps turned up with Be, Na, Mg, K, Ca, Cr, Mn, Fe, Co, Ni, Rb, Sr, Tc, Ru, Pd, In, Sn, Cs, Ba, Eu, Re, Os, Tl and Pb, though seldom with some of them. Smaller ones, of up to about 7 meV per atom, also turned up with some of the other elements, most often Mo and W.", "caveats": ["In our tests, without D4, r²SCAN made most magnetic metals' net moments too large, a few by over half. A weak moment can be several times too large, and even a large one may not be real."]}, "notes": ["In our tests, without D4, r²SCAN made most magnetic metals' net moments too large, a few by over half. A weak moment can be several times too large, and even a large one may not be real."], "structure": {"origin_choice": 2, "cell": {"a": 7.403}, "sites": [["Zr", "8a", 0.125, 0.125, 0.125], ["V", "16d", 0.5, 0.5, 0.5]], "relaxed_in": "r²SCAN+D4", "starting_structure": "a measured one from the Crystallography Open Database", "before_relaxation": {"space_group": "Fd-3m", "origin_choice": 2, "cell": {"a": 7.439}, "sites": [["Zr", "8a", 0.125, 0.125, 0.125], ["V", "16d", 0.5, 0.5, 0.5]]}}, "values": {"volume_Å3_per_atom": 16.9, "density_g_per_cm3": 6.32, "formation_energy_eV_per_atom": 0.071, "band_gap_eV": 0.0, "magnetic_order": "antiferromagnetic", "net_spin_moment_μB_per_formula_unit": 0.0, "largest_atomic_spin_moment_μB": 1.15}, "measured": ["Measured at an unlisted temperature: a = 7.439 Å (Physica Status Solidi, Sectio A: Applied Research 31, 655, 1975; COD 1539828). The relaxed volume is 1.4% smaller."], "notes_on_the_results": {"notes": ["Relaxed ZrV₂: space group Fd-3m, 6 atoms in the primitive cell, 16.90 Å³ per atom, 6.32 g/cm³", "Neighbours: Zr has 12 V at 3.07 Å and 4 Zr at 3.21 Å. V has 6 V at 2.62 Å and 6 Zr at 3.07 Å [icosahedron].", "Formation energy: 0.071 eV per atom, from ω-Zr (space group P6/mmm; r²SCAN+D4 puts this form 13 meV per atom lower than hcp Zr) and bcc V (space group Im-3m).", "Magnetism: undecided, since the lowest states are too close to rank with confidence. One has a net moment of 0.8 μB per formula unit, and the results here are for another, which is antiferromagnetic, with no net moment. Spins are opposed in 2/3 of the V–V pairs at 2.62 Å. The spins form alternating (100) layers, 1.9 Å apart. The moments within atomic spheres, whose radii are about 0.4 of each atom's shortest bond and so grow with it, are V ±1.15 μB.", "This is the lowest state found from eight collinear starts. On the structure to which parallel spins first relaxed, rougher runs with fewer k-points give the states these energies in meV per V, by the share of V–V pairs that are opposed: this order (2/3 at 2.59 Å and 2/3 at 4.48 Å), −18.4; half at 2.59 Å and half at 4.48 Å (0.8 to 1.2 μB on V), −16.8; 2/3 at 2.59 Å and 1/3 at 4.48 Å (0.4 μB on V), −1.0; no moments, 0. With each relaxed and with the full k-points, this state lies 18.6 meV per V below parallel spins. The list leaves out further states, from +9.6 up.", "Parallel spins gain 11.5 meV per V over the state without moments, to which they first led, when they are relaxed from the opposed order's structure and larger moments. The comparison of the orders is with that state.", "This order strains the crystal by up to 0.5%, which is averaged out in the structure above.", "Band gap (r²SCAN+D4): none, so it is a metal. The density of states at the Fermi level, averaged over about 0.1 eV, is 1.41 per eV per atom."]}, "run_times": {"this_calculation": ["r²SCAN+D4 single point, 13 runs: from 3 s (6 atoms, 432 k-points, light settings) to 66 s (6 atoms, 1,024 k-points, spin-polarised) on 4 vCPUs, summing to 3.4 min.", "r²SCAN+D4 single point (6 atoms, 10×10×10 k-mesh, spin-polarised): 9 s on 16 vCPUs (AMD EPYC).", "r²SCAN+D4 relaxation, 2 runs (6 atoms, 7×7×7 k-mesh): 8 s (4 steps) and 18 s (spin-polarised, 5 steps) on 4 vCPUs (Intel Xeon).", "r²SCAN+D4 relaxation, 2 runs (6 atoms, 7×7×7 k-mesh, spin-polarised, 7 steps): 8 to 11 s each on 16 vCPUs (AMD EPYC).", "r²SCAN+D4 single point, 2 runs (12 atoms, spin-polarised, light settings): 62 s (216 k-points) and 1.9 min (256 k-points) on 4 vCPUs (AMD EPYC).", "r²SCAN+D4 single point with band energies (6 atoms, 10×10×10 k-mesh, bands at 326 k-points, spin-polarised): 16 s on 16 vCPUs (AMD EPYC).", "Together these used 39 vCPU-minutes."]}}